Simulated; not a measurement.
{"formula": "VZn", "space_group": "P2_1/m", "property": "orbital make-up of the electronic states", "method": {"name": "r²SCAN, with Löwdin's projections of the states", "program": "our DFT code", "known_error": "In our tests on 61 crystals, our DFT code and VASP agreed within 0.05 eV on a centre and 1 point on a share nine times in ten, but another choice of orbitals often changes a share by 10 to 60% of itself, and typically moves a centre by 0.1 eV, or by 0.3 for an early metal's d and 0.7 for a metal's p."}, "notes": ["Our DFT code projects the states on free atoms' orbitals, made orthogonal by Löwdin's method, and our own script averages over energy, so counts and shares are approximate.", "A shell's centre is the mean energy of the middle 80% of its filled states, over all its element's atoms, and its marks are the means around their 10% and 90% points. Its count includes its share of the bonds, so a formally empty shell has one too.", "In our tests against measurement (in arXiv:1505.05245 and arXiv:2007.11150), r²SCAN put the d states of Zn and Cd 1.6 to 3.2 eV too high.", "Energies are from the Fermi level, and states are counted down to −17 eV. A shell may have gaps between its marks, so its centre is a mean and needn't be a level. Weight in a distant band can pull a mark far out, and the centre too.", "Densities of states are of both spins, and are converged to about 5%, except beside narrow peaks and in dips. Those at the Fermi level are averaged over about 0.1 eV, so beside a steep edge they take in its tail.", "The rest of the states lies in shells that aren't named, such as most elements' outer s, or in no orbital, as between the atoms. Most metals' empty p shells aren't projected on, so their neighbours' counts and shares take in part of that weight.", "The remaining notes are on the crystal's structure and ground state.", "r²SCAN can give a metal moments that are too large, or that the real one lacks, and can choose the wrong order."], "structure": {"cell": {"a": 5.294, "b": 4.278, "c": 7.655, "beta": 107.08}, "sites": [["V", "2e", 0.0366, 0.25, 0.4177], ["V", "2e", 0.5425, 0.25, 0.4383], ["V", "2e", 0.8789, 0.25, 0.7425], ["Zn", "2e", 0.231, 0.25, 0.0946], ["Zn", "2e", 0.3776, 0.25, 0.7489], ["Zn", "2e", 0.7336, 0.25, 0.0811]], "relaxed_in": "r²SCAN", "starting_structure": "a calculated one from the Open Quantum Materials Database"}, "values": {"filled_shells": {"V 3d": {"electrons_per_atom": 4.1, "centre_eV": -1.44, "lower_mark_eV": -3.3, "upper_mark_eV": -0.4}, "Zn 3d": {"electrons_per_atom": 9.9, "centre_eV": -7.51, "lower_mark_eV": -8.1, "upper_mark_eV": -7.0}}, "states_at_the_fermi_level_per_eV_per_atom": 0.54, "mean_states_per_eV_per_atom_in_ranges_from_the_fermi_level": {"−1.5 to 0 eV": 0.97, "−0.3 to 0 eV": 0.71, "0 to 0.3 eV": 0.45, "0 to 1.5 eV": 0.61}, "shares_at_the_fermi_level_percent": {"V 3d": 78, "Zn 3d": 1, "the rest": 21}, "states_at_the_fermi_level_per_eV_per_atom_of_its_element": {"V 3d": 0.85, "Zn 3d": 0.012}}, "ground_state": {"method": "r²SCAN", "program": "our DFT code", "energy_above_hull_meV_per_atom": 71, "magnetic_order": "antiferromagnetic"}, "notes_on_the_results": {"notes": ["Within 1.5 eV of the Fermi level the density of states, per eV and atom and averaged over about 0.1 eV, is highest (1.16) at −0.90 eV. It stays above half of that from −2.58 to −0.03 eV, which reaches beyond those 1.5 eV. Within 1.5 eV of the Fermi level it is lowest (0.45) at +0.40 eV.", "The remaining notes are on the crystal's structure and ground state.", "Another structure of this formula, one from Alexandria in space group Cmme, lies 49 meV per atom below the crystal."]}, "run_times": {"this_property": ["Our DFT code, r²SCAN single point with density of states (24 atoms, 160 k-points, 945-point k-mesh for the density of states, spin-polarised): 1.9 min on 16 vCPUs (AMD EPYC)."]}}